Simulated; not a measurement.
{"formula": "In2UMoO8", "space_group": "Cmmm", "property": "magnetic ordering temperature, exchange couplings and magnons", "method": {"name": "r²SCAN+U (U = 1 eV on uranium and 2.7 eV on Mo) fit to collinear orders' energies, with a classical Monte Carlo", "program": "The DFT code and UppASD 6.0.2", "known_error": "On oxides and fluorides with a U it was mostly too low, and came within a quarter of the measured ordering temperature for 7 of 9 in our first test but only 1 of 11 in a second, where it gave 0.1 to 2 times the measured one, and it was far too high for a ferromagnetic iodide."}, "notes": ["These values belong to the calculated collinear order, which may well not be the real one, and another order would have others.", "The couplings are from the energies of collinear orders, with the relaxed crystal held. 10 runs were made, in cells of up to 24 atoms. The k-meshes have 54 to 72 points.", "The model leaves out anisotropy, which can hold a collinear order against a small gain.", "The Curie–Weiss temperature is much rougher than an ordering temperature, and can have the wrong sign where couplings compete.", "A coupling's neighbours are the number of such pairs that an atom of its first site has, on average.", "With the same couplings, quantum spins S would have mean-field and Curie–Weiss temperatures (S + 1)/S times as large as these classical ones.", "With a U the couplings and magnons may still be too strong. Classical spins order too low, which can hide that in the temperature.", "The values leave out spin–orbit coupling.", "The remaining notes are on the crystal's structure and ground state.", "The gap in r²SCAN+U may be too narrow, but a U on Mo or W can also open a gap in a crystal that is really a metal.", "r²SCAN+U can choose the wrong magnetic order, or give one to a crystal that really has none."], "caution": "Some of these results are doubtful; see the notes after them.", "values": {"neel_temperature_K": null, "mean_field_temperature_K": 36, "curie_weiss_temperature_K": 3.9, "model_keeps_the_order": false, "magnon_bandwidth_meV": null, "mean_spins_with_what_they_induce_μB": {"Mo": 2.0}, "chief_couplings": [{"pair": "Mo–Mo", "distance_Å": 4.88, "neighbours": 4, "spins": "half opposed", "J_meV": -0.36}, {"pair": "Mo–Mo", "distance_Å": 6.57, "neighbours": 2, "spins": "parallel", "J_meV": 2.98}, {"pair": "Mo–Mo", "distance_Å": 6.81, "neighbours": 2, "spins": "opposed", "J_meV": -1.62}, {"pair": "Mo–Mo", "distance_Å": 8.18, "neighbours": 8, "spins": "half opposed", "J_meV": -0.04}]}, "structure": {"cell": {"a": 6.807, "b": 7.002, "c": 6.566}, "sites": [["In", "4k", 0, 0, 0.2594], ["U", "2b", 0.5, 0, 0], ["Mo", "2c", 0.5, 0, 0.5], ["O", "4g", 0.198, 0, 0], ["O", "4h", 0.2103, 0, 0.5], ["O", "8n", 0, 0.3127, 0.251]], "relaxed_in": "r²SCAN+U (U = 1 eV on uranium and 2.7 eV on Mo)", "starting_structure": "a calculated one from the Alexandria database"}, "ground_state": {"method": "r²SCAN+U", "program": "dft", "energy_above_hull_meV_per_atom": 57, "magnetic_order": "antiferromagnetic"}, "notes_on_the_results": {"notes": ["They are fitted to E = −Σ J e·e over pairs of unit vectors, so a positive J favours parallel spins. There are 4 couplings, out to 8.2 Å, which take in those of longer bonds. The fit has no separate term for one bond within that reach, at 7.00 Å, so its coupling is either missing or taken in by others. The fit misses the energies by 0.01 meV per spin, where those energies span 9.8 meV per spin.", "All of one atom's couplings add up to: Mo +9.21 meV. In such a sum each counts as positive where it favours this order. In the model, parallel spins lie 4.1 meV per spin above this order, with the structure held.", "Cooled in UppASD, the model ends in a spiral or canted state, 0.04 meV per spin below this order. That gain is 0.9% of the cooled state's energy. In that state the Mo–Mo pairs at 4.88 Å that are parallel in this order have a mean cosine of +0.17, and the Mo–Mo pairs at 4.88 Å that are opposed in this order have a mean cosine of −0.50.", "In a classical Monte Carlo (UppASD) the cooled state orders at 16 K, against 36 K in mean field. Since that state isn't the collinear order that was calculated, only the mean-field figure, which is nearly the same for both, is given as a value. In one direction the order has next to no stiffness, so the Monte Carlo's figure depends much on the shape of the sample that was simulated, and isn't given as a value."]}, "run_times": {"this_property": ["r²SCAN+U single point, 8 runs (24 atoms, spin-polarised): from 22 s (72 k-points) to 62 s (64 k-points) on 16 vCPUs, summing to 5.6 min.", "r²SCAN+U single point, 2 runs (24 atoms, 54 k-points, spin-polarised): 2.1 to 2.8 min each on 4 vCPUs (Intel Xeon).", "UppASD, classical Heisenberg Monte Carlo temperature scan with the model's ground state and spin waves (2 spins and 16 couplings per cell, supercells of some thousands of spins): 33 s on 16 vCPUs (AMD EPYC).", "Together these used 2.0 vCPU-hours."]}}